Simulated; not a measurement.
{"formula": "Tl4Pd3Cl10", "space_group": "I-42d", "property": "orbital make-up of the electronic states", "method": {"name": "r²SCAN+rVV10, with Löwdin's projections of the states", "program": "our DFT code", "known_error": "In our tests on 61 crystals, our DFT code and VASP agreed within 0.05 eV on a centre and 1 point on a share nine times in ten, but another choice of orbitals often changes a share by 10 to 60% of itself, and typically moves a centre by 0.1 eV, or by 0.3 for an early metal's d and 0.7 for a metal's p."}, "notes": ["Our DFT code projects the states on free atoms' orbitals, made orthogonal by Löwdin's method, and our own script averages over energy, so counts and shares are approximate.", "A shell's centre is the mean energy of the middle 80% of its filled states, over all its element's atoms, and its marks are the means around their 10% and 90% points. Its count includes its share of the bonds, so a formally empty shell has one too.", "Energies are from the valence-band top, and states are counted down to −12 eV, or −17 for Tl 6s, Tl 6p and Cl 3p. A shell may have gaps between its marks, so its centre is a mean and needn't be a level. Weight in a distant band can pull a mark far out, and the centre too.", "The shares of the highest filled and the lowest empty state are means over any states that are degenerate with them. Those within 0.3 eV can differ, since a flatter band nearby can outweigh that state.", "The rest of the states lies in shells that aren't named, such as most elements' outer s, or in no orbital, as between the atoms. Most metals' empty p shells aren't projected on, so their neighbours' counts and shares take in part of that weight.", "These states are calculated without spin–orbit coupling, which would split Tl 6p.", "The remaining notes are on the crystal's structure and ground state.", "In our tests on compounds of Rh, Ir, Pd, Pt or Au with oxygen or a halogen, the gap in r²SCAN+rVV10 was typically 30 to 50% narrower than HSE06's, which may itself be too wide."], "values": {"filled_shells": {"Tl 6s": {"electrons_per_atom": 1.9, "centre_eV": -3.35, "lower_mark_eV": -5.3, "upper_mark_eV": -0.8}, "Tl 6p": {"electrons_per_atom": 0.8, "centre_eV": null, "lower_mark_eV": null, "upper_mark_eV": -0.9}, "Pd 4d": {"electrons_per_atom": 8.8, "centre_eV": -1.86, "lower_mark_eV": -4.7, "upper_mark_eV": -0.3}, "Cl 3p": {"electrons_per_atom": 5.4, "centre_eV": -2.7, "lower_mark_eV": -4.9, "upper_mark_eV": -0.7}}, "shares_within_0.3_eV_of_the_valence_band_top_percent": {"Pd 4d": 51, "Cl 3p": 37, "Tl 6s": 7, "Tl 6p": 1, "the rest": 4}, "shares_within_0.3_eV_of_the_conduction_band_bottom_percent": {"Pd 4d": 48, "Cl 3p": 44, "Tl 6p": 1, "the rest": 6}, "shares_of_the_highest_filled_state_percent": {"Pd 4d": 66, "Cl 3p": 25, "the rest": 8}, "shares_of_the_lowest_empty_state_percent": {"Pd 4d": 48, "Cl 3p": 43, "Tl 6p": 3, "the rest": 7}}, "structure": {"cell": {"a": 15.773, "c": 13.927}, "sites": [["Tl", "8c", 0, 0, 0.1333], ["Tl", "8d", 0.2436, 0.25, 0.125], ["Tl", "16e", 0.0452, 0.2441, 0.3568], ["Pd", "8d", 0.8981, 0.25, 0.125], ["Pd", "16e", 0.0146, 0.109, 0.6143], ["Cl", "8d", 0.0443, 0.25, 0.125], ["Cl", "8d", 0.7516, 0.25, 0.125], ["Cl", "16e", 0.082, 0.6369, 0.5153], ["Cl", "16e", 0.0932, 0.621, 0.7503], ["Cl", "16e", 0.1024, 0.6487, 0.2456], ["Cl", "16e", 0.1113, 0.6199, 0.9781]], "relaxed_in": "r²SCAN+rVV10", "starting_structure": "a measured one from the Crystallography Open Database"}, "ground_state": {"method": "r²SCAN+rVV10", "program": "our DFT code", "energy_above_hull_meV_per_atom": 1, "magnetic_order": "none"}, "notes_on_the_results": {"notes": ["Part of Tl 6p lies far down, among the s bands, which pull its lower mark down to −15.1 eV, and can pull its centre too, which comes out at −5.28 eV, so neither is given as a value."]}, "run_times": {"this_property": ["Our DFT code, r²SCAN+rVV10 single point with density of states (68 atoms, 3×3×3 k-mesh, 6×6×6 k-mesh for the density of states): 21 min on 16 vCPUs (Intel Xeon)."]}}